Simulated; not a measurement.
{"formula": "Ba5Ga5As", "space_group": "P-6m2", "property": "optical response and colour of a metal", "method": {"name": "r²SCAN", "program": "dft", "known_error": "In our tests on 21 metals, its reflectance near 633 nm missed the measured one by 4 percentage points in the median, but by 19 to 28 in copper, TiN and AuAl₂, and in an earlier test by 38 in VN."}, "notes": ["The spectrum is that of independent particles, without local fields or spin–orbit coupling. The free electrons' damping isn't calculated, but taken as 0.1 eV. The transitions between bands are smeared by 0.1 eV, and their lifetimes, which would smooth peaks and dips, are left out.", "A reflectance is a flat surface's at normal incidence, and the colour is that of its mirror reflection in daylight. They and ε are means over polarisations. The film is free-standing and has that mean ε, and the sunlight is AM1.5G. The sphere is far smaller than the wavelength, and a value for a range is a mean over photon energy. The dip is the lowest clear local minimum from 390 to 750 nm, and its place is only rough."], "caution": "Some of these results are doubtful; see the notes after them.", "values": {"unscreened_plasma_energy_of_free_electrons_eV": null, "polarisation_of_plasmon_and_onset": "none, as they are those of the mean ε", "lowest_plasmon_eV": null, "interband_onset_eV": null, "reflectance_percent": {"450 nm": 48, "550 nm": 47, "633 nm": 53, "650 nm": 54}, "permittivity_at_633_nm": {"ε1": 0.6, "ε2": 19}, "dip_in_reflectance": {"wavelength_nm": 430, "reflectance_percent": 46}, "interband_ε2": {"0.5 eV": 16, "0.75 eV": 11, "1 eV": 19, "1.25 eV": 25, "1.5 eV": 29, "2 eV": 18, "3 eV": 15, "5 eV": 4.6}, "colour_CIELAB": {"L*": 75, "a*": 3, "b*": 1, "C*": 3}, "sunlight_absorbed_by_an_opaque_piece_percent": 49, "daylight_through_a_10_nm_film_percent": 27, "width_of_hyperbolic_range_eV": 0.0, "absorption_of_a_small_sphere_in_water_um2_per_um3": {"400 to 700 nm": 15, "700 to 1350 nm": 3.5}, "mean_interband_ε2_from_800_to_2500_nm": 20}, "structure": {"cell": {"a": 5.915, "c": 10.775}, "sites": [["Ba", "1a", 0, 0, 0], ["Ba", "2h", "1/3", "2/3", 0.3202], ["Ba", "2i", "2/3", "1/3", 0.2144], ["Ga", "2g", 0, 0, 0.3223], ["Ga", "3k", 0.8197, 0.1803, 0.5], ["As", "1c", "1/3", "2/3", 0]], "relaxed_in": "r²SCAN", "starting_structure": "a calculated one, made by putting other elements into a structure from the Materials Project or the Crystallography Open Database and relaxing it with the learned potential PET-OMat"}, "ground_state": {"method": "r²SCAN", "program": "dft", "energy_above_hull_meV_per_atom": 42, "magnetic_order": "none"}, "notes_on_the_results": {"notes": ["In this method it is a semimetal, whose few free carriers depend on how the Fermi level is smeared. Their plasma energy comes out about 1.4 eV (1.4 across c and 1.2 along c), which is too rough to count as a value, and the plasmon gets none either.", "Up to 8 eV, the mean ε₂ of the transitions between bands has a local peak of 29 at 1.5 eV. It is already over 1 at 0.3 eV, the lowest energy that is looked at, so no onset is given.", "At 633 nm, by axis, ε is −1.1 + 21i across c and 4.0 + 17i along c. Depending on the polarisation, it reflects 55% across c and 48% along c, a contrast of 7 points.", "The absorption of a small sphere of it in water has no strong, clear peak between 0.5 and 5 eV, but rises to 113 μm² per μm³ by 5 eV. The sphere's plasmon needs ε₁ near −3.5 and a small ε₂.", "From 3.08 eV to 3.44 eV, ε₁ is negative for one polarisation and positive for another, and that is the widest of several such stretches. But to count as hyperbolic it has to be larger in size than ε₂ in both, and no such range is 0.05 eV wide. Within that stretch it comes nearest at 3.26 eV, where ε is −1.7 + 13i across c and 1.8 + 13i along c."]}, "run_times": {"this_property": ["r²SCAN single point with independent-particle optics (11 atoms, 256 k-points, 181 bands, k·p interpolation between the k-points): 2.6 min on 4 vCPUs (AMD EPYC)."]}}